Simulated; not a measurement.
{"series": "The ions of CrX, in the gas", "what_changes": "the ligand X", "about": "These values are gathered from the members' own records, and the series may have further members that aren't given here. A pair of members is compared in the methods that have both. The methods disagree on it if two put it in opposite orders, each by more than any stated margin, and it's otherwise too close to tell if one is within that margin. Signs are counted likewise. A percentage is null where the mean size is within the margin. Agreement between methods doesn't show that they're right.", "quantities": [{"quantity": "the vertical ionisation energy, in eV", "methods_and_checks": ["Single points in PySCF, in a triple-zeta basis with diffuse functions (quadruple zeta for CCSD(T)), on ωB97X-D3(BJ) structures, with a shared spin–orbit shift and, unless the value is vertical, zero-point energy. A member may never have been made. The check that follows covers only the members that are marked as within it. On 24 measured vertical ionisation energies of transition metals' compounds (d⁰ and d¹⁰ halides and oxides, metallocenes and two carbonyls), ωB97M-V is off by a mean of 0.22 eV (2.3%), which passes the limit of 5% that was set beforehand, as do its trends."], "members": [{"member": "CrCp (X = Cp)", "note": "It's within the check.", "ωB97M-V": 6.41, "PBE0-D3(BJ)": 6.39, "r²SCAN-D4": 6.42, "B2GP-PLYP-D3(BJ)": 6.44, "CCSD(T)": 6.42}, {"member": "CrH (X = H)", "ωB97M-V": 7.55, "PBE0-D3(BJ)": 7.77, "r²SCAN-D4": 7.94, "B2GP-PLYP-D3(BJ)": 7.63, "CCSD(T)": 7.61}, {"member": "CrMe (X = Me)", "ωB97M-V": 7.2, "PBE0-D3(BJ)": 7.4, "r²SCAN-D4": 7.58, "B2GP-PLYP-D3(BJ)": 7.27, "CCSD(T)": 7.31}, {"member": "CrF (X = F)", "ωB97M-V": 8.07, "PBE0-D3(BJ)": 8.26, "r²SCAN-D4": 8.44, "B2GP-PLYP-D3(BJ)": 8.01, "CCSD(T)": 8.08}, {"member": "CrCl (X = Cl)", "ωB97M-V": 8.28, "PBE0-D3(BJ)": 8.42, "r²SCAN-D4": 8.55, "B2GP-PLYP-D3(BJ)": 8.32, "CCSD(T)": 8.3}, {"member": "CrBr (X = Br)", "note": "In r²SCAN-D4, CrBr⁺ at the neutral's structure slid away from the electronic state that it started in.", "ωB97M-V": 8.22, "PBE0-D3(BJ)": 8.34, "r²SCAN-D4": 8.31, "B2GP-PLYP-D3(BJ)": 8.29, "CCSD(T)": 8.25}, {"member": "CrI (X = I)", "note": "The spin–orbit shift, which is only rough for a transition metal's ions, is 0.22 eV for this value.", "ωB97M-V": 7.97, "PBE0-D3(BJ)": 7.92, "r²SCAN-D4": 7.89, "B2GP-PLYP-D3(BJ)": 8.05, "CCSD(T)": 7.94}, {"member": "Cr(OH) (X = OH, hydroxo)", "ωB97M-V": 7.59, "PBE0-D3(BJ)": 7.76, "r²SCAN-D4": 7.94, "B2GP-PLYP-D3(BJ)": 7.56, "CCSD(T)": 7.65}, {"member": "Cr(acac) (X = acac, acetylacetonato)", "ωB97M-V": 6.1, "PBE0-D3(BJ)": 6.09, "r²SCAN-D4": 6.05, "B2GP-PLYP-D3(BJ)": 6.13, "CCSD(T)": 6.07}], "agreement": {"margin": 0.05, "all methods": {"on_each_member's_sign": {"agree": 9, "disagree": 0}, "on_each_pair's_order": {"agree": 30, "disagree": 1, "too_close_to_tell": 5}}, "PBE0-D3(BJ) against ωB97M-V": {"on_each_member's_sign": {"agree": 9, "disagree": 0}, "on_each_pair's_order": {"agree": 35, "disagree": 0, "too_close_to_tell": 1}, "mean_difference": 0.107, "mean_absolute_difference_as_percent_of_the_mean_size": 1.7, "mean_absolute_difference_in_changes_between_members_as_percent_of_their_mean_size": 13.4}, "r²SCAN-D4 against ωB97M-V": {"on_each_member's_sign": {"agree": 9, "disagree": 0}, "on_each_pair's_order": {"agree": 32, "disagree": 1, "too_close_to_tell": 3}, "mean_difference": 0.192, "mean_absolute_difference_as_percent_of_the_mean_size": 3.0, "mean_absolute_difference_in_changes_between_members_as_percent_of_their_mean_size": 25.4}, "B2GP-PLYP-D3(BJ) against ωB97M-V": {"on_each_member's_sign": {"agree": 9, "disagree": 0}, "on_each_pair's_order": {"agree": 33, "disagree": 0, "too_close_to_tell": 3}, "mean_difference": 0.0344, "mean_absolute_difference_as_percent_of_the_mean_size": 0.7, "mean_absolute_difference_in_changes_between_members_as_percent_of_their_mean_size": 6.2}, "CCSD(T) against ωB97M-V": {"on_each_member's_sign": {"agree": 9, "disagree": 0}, "on_each_pair's_order": {"agree": 34, "disagree": 0, "too_close_to_tell": 2}, "mean_difference": 0.0267, "mean_absolute_difference_as_percent_of_the_mean_size": 0.5, "mean_absolute_difference_in_changes_between_members_as_percent_of_their_mean_size": 5.8}}}, {"quantity": "the adiabatic ionisation energy, in eV", "methods_and_checks": ["Single points in PySCF, in a triple-zeta basis with diffuse functions (quadruple zeta for CCSD(T)), on ωB97X-D3(BJ) structures, with a shared spin–orbit shift and, unless the value is vertical, zero-point energy. A member may never have been made. Each ion has the lowest form that any start reached. Other isomers weren't searched for, and may lie lower. The check that follows covers only the members that are marked as within it. On 23 measured adiabatic ionisation energies of transition metals' compounds (small oxides, carbonyls, Cp compounds and three monofluorides), ωB97M-V is off by a mean of 0.22 eV (2.9%), which passes the limit of 5% that was set beforehand, as do its trends."], "members": [{"member": "CrCp (X = Cp)", "note": "It's within the check.", "ωB97M-V": 6.26, "PBE0-D3(BJ)": 6.25, "r²SCAN-D4": 6.28, "B2GP-PLYP-D3(BJ)": 6.31, "CCSD(T)": 6.22}, {"member": "CrH (X = H)", "ωB97M-V": 7.52, "PBE0-D3(BJ)": 7.75, "r²SCAN-D4": 7.93, "B2GP-PLYP-D3(BJ)": 7.6, "CCSD(T)": 7.58}, {"member": "CrMe (X = Me)", "ωB97M-V": 7.16, "PBE0-D3(BJ)": 7.36, "r²SCAN-D4": 7.53, "B2GP-PLYP-D3(BJ)": 7.23, "CCSD(T)": 7.26}, {"member": "CrF (X = F)", "ωB97M-V": 7.99, "PBE0-D3(BJ)": 8.16, "r²SCAN-D4": 8.35, "B2GP-PLYP-D3(BJ)": 7.92, "CCSD(T)": 8.0}, {"member": "CrCl (X = Cl)", "ωB97M-V": 8.2, "PBE0-D3(BJ)": 8.34, "r²SCAN-D4": 8.47, "B2GP-PLYP-D3(BJ)": 8.25, "CCSD(T)": 8.2}, {"member": "CrBr (X = Br)", "note": "In r²SCAN-D4, CrBr⁺ slid away from the electronic state that it started in.", "ωB97M-V": 8.16, "PBE0-D3(BJ)": 8.28, "r²SCAN-D4": 8.26, "B2GP-PLYP-D3(BJ)": 8.23, "CCSD(T)": 8.18}, {"member": "CrI (X = I)", "note": "The spin–orbit shift, which is only rough for a transition metal's ions, is 0.20 eV for this value.", "ωB97M-V": 7.96, "PBE0-D3(BJ)": 7.93, "r²SCAN-D4": 7.89, "B2GP-PLYP-D3(BJ)": 8.03, "CCSD(T)": 7.91}, {"member": "Cr(OH) (X = OH, hydroxo)", "ωB97M-V": 7.49, "PBE0-D3(BJ)": 7.66, "r²SCAN-D4": 7.84, "B2GP-PLYP-D3(BJ)": 7.47, "CCSD(T)": 7.55}, {"member": "Cr(acac) (X = acac, acetylacetonato)", "ωB97M-V": 5.56, "PBE0-D3(BJ)": 5.54, "r²SCAN-D4": 5.5, "B2GP-PLYP-D3(BJ)": 5.59, "CCSD(T)": 5.46}], "agreement": {"margin": 0.05, "all methods": {"on_each_member's_sign": {"agree": 9, "disagree": 0}, "on_each_pair's_order": {"agree": 30, "disagree": 2, "too_close_to_tell": 4}}, "PBE0-D3(BJ) against ωB97M-V": {"on_each_member's_sign": {"agree": 9, "disagree": 0}, "on_each_pair's_order": {"agree": 33, "disagree": 0, "too_close_to_tell": 3}, "mean_difference": 0.108, "mean_absolute_difference_as_percent_of_the_mean_size": 1.6, "mean_absolute_difference_in_changes_between_members_as_percent_of_their_mean_size": 11.5}, "r²SCAN-D4 against ωB97M-V": {"on_each_member's_sign": {"agree": 9, "disagree": 0}, "on_each_pair's_order": {"agree": 30, "disagree": 1, "too_close_to_tell": 5}, "mean_difference": 0.194, "mean_absolute_difference_as_percent_of_the_mean_size": 3.0, "mean_absolute_difference_in_changes_between_members_as_percent_of_their_mean_size": 22.5}, "B2GP-PLYP-D3(BJ) against ωB97M-V": {"on_each_member's_sign": {"agree": 9, "disagree": 0}, "on_each_pair's_order": {"agree": 33, "disagree": 0, "too_close_to_tell": 3}, "mean_difference": 0.0367, "mean_absolute_difference_as_percent_of_the_mean_size": 0.8, "mean_absolute_difference_in_changes_between_members_as_percent_of_their_mean_size": 5.3}, "CCSD(T) against ωB97M-V": {"on_each_member's_sign": {"agree": 9, "disagree": 0}, "on_each_pair's_order": {"agree": 33, "disagree": 0, "too_close_to_tell": 3}, "mean_difference": 0.00667, "mean_absolute_difference_as_percent_of_the_mean_size": 0.7, "mean_absolute_difference_in_changes_between_members_as_percent_of_their_mean_size": 7.3}}}, {"quantity": "the adiabatic electron affinity, in eV", "methods_and_checks": ["Single points in PySCF, in a triple-zeta basis with diffuse functions (quadruple zeta for CCSD(T)), on ωB97X-D3(BJ) structures, with a shared spin–orbit shift and, unless the value is vertical, zero-point energy. A member may never have been made. Each ion has the lowest form that any start reached. Other isomers weren't searched for, and may lie lower. The check that follows covers only the members that are marked as within it. On 36 measured adiabatic electron affinities of transition metals' compounds (mostly oxides and carbonyls, with only two halides), ωB97M-V is off by a mean of 0.20 eV (9.8%), which passes the limit of 12% that was set beforehand, as do its trends."], "members": [{"member": "CrCp (X = Cp)", "note": "It's within the check.", "ωB97M-V": 0.79, "PBE0-D3(BJ)": 0.94, "r²SCAN-D4": 1.11, "B2GP-PLYP-D3(BJ)": 0.87, "CCSD(T)": 0.97}, {"member": "CrH (X = H)", "note": "The methods disagree on the spin of CrH⁻: the septet is lower in PBE0-D3(BJ) and r²SCAN-D4, by up to 0.05 eV. The relaxed CrH⁻ is taken as the quintet in every method. In ωB97M-V, CrH⁻ is a mixture of spins (⟨S²⟩ is 6.61, against 6.00 for a pure quintet), and no energy is corrected for that.", "ωB97M-V": 0.46, "PBE0-D3(BJ)": 0.37, "r²SCAN-D4": 0.37, "B2GP-PLYP-D3(BJ)": 0.37, "CCSD(T)": 0.49}, {"member": "CrMe (X = Me)", "note": "In the reference determinant of CCSD(T), CrMe⁻ is a mixture of spins (⟨S²⟩ is 6.49, against 6.00 for a pure quintet), which makes CCSD(T) and B2GP-PLYP-D3(BJ) less sure.", "ωB97M-V": 0.52, "PBE0-D3(BJ)": 0.37, "r²SCAN-D4": 0.37, "B2GP-PLYP-D3(BJ)": 0.42, "CCSD(T)": 0.58}, {"member": "CrF (X = F)", "ωB97M-V": 0.91, "PBE0-D3(BJ)": 0.73, "r²SCAN-D4": 0.67, "B2GP-PLYP-D3(BJ)": 0.87, "CCSD(T)": 0.97}, {"member": "CrCl (X = Cl)", "note": "The quintet of CrCl⁻ lies too close to its septet to be sure of its spin.", "ωB97M-V": 1.04, "PBE0-D3(BJ)": 1.13, "r²SCAN-D4": 1.18, "B2GP-PLYP-D3(BJ)": 1.06, "CCSD(T)": 1.12}, {"member": "CrBr (X = Br)", "note": "The quintet of CrBr⁻ lies too close to its septet to be sure of its spin.", "ωB97M-V": 1.15, "PBE0-D3(BJ)": 1.24, "r²SCAN-D4": 1.3, "B2GP-PLYP-D3(BJ)": 1.15, "CCSD(T)": 1.24}, {"member": "CrI (X = I)", "note": "The quintet of CrI⁻ lies too close to its septet to be sure of its spin.", "ωB97M-V": 1.28, "PBE0-D3(BJ)": 1.38, "r²SCAN-D4": 1.45, "B2GP-PLYP-D3(BJ)": 1.28, "CCSD(T)": 1.37}, {"member": "Cr(OH) (X = OH, hydroxo)", "ωB97M-V": 0.75, "PBE0-D3(BJ)": 0.57, "r²SCAN-D4": 0.52, "B2GP-PLYP-D3(BJ)": 0.7, "CCSD(T)": 0.81}, {"member": "Cr(acac) (X = acac, acetylacetonato)", "ωB97M-V": 0.44, "PBE0-D3(BJ)": 0.58, "r²SCAN-D4": 0.75, "B2GP-PLYP-D3(BJ)": 0.45, "CCSD(T)": 0.56}], "agreement": {"margin": 0.05, "all methods": {"on_each_member's_sign": {"agree": 9, "disagree": 0}, "on_each_pair's_order": {"agree": 29, "disagree": 4, "too_close_to_tell": 3}}, "PBE0-D3(BJ) against ωB97M-V": {"on_each_member's_sign": {"agree": 9, "disagree": 0}, "on_each_pair's_order": {"agree": 30, "disagree": 2, "too_close_to_tell": 4}, "mean_difference": -0.00333, "mean_absolute_difference_as_percent_of_the_mean_size": 15.9, "mean_absolute_difference_in_changes_between_members_as_percent_of_their_mean_size": 44.6}, "r²SCAN-D4 against ωB97M-V": {"on_each_member's_sign": {"agree": 9, "disagree": 0}, "on_each_pair's_order": {"agree": 29, "disagree": 4, "too_close_to_tell": 3}, "mean_difference": 0.0422, "mean_absolute_difference_as_percent_of_the_mean_size": 24.5, "mean_absolute_difference_in_changes_between_members_as_percent_of_their_mean_size": 71.5}, "B2GP-PLYP-D3(BJ) against ωB97M-V": {"on_each_member's_sign": {"agree": 9, "disagree": 0}, "on_each_pair's_order": {"agree": 31, "disagree": 0, "too_close_to_tell": 5}, "mean_difference": -0.0189, "mean_absolute_difference_as_percent_of_the_mean_size": 5.3, "mean_absolute_difference_in_changes_between_members_as_percent_of_their_mean_size": 18.3}, "CCSD(T) against ωB97M-V": {"on_each_member's_sign": {"agree": 9, "disagree": 0}, "on_each_pair's_order": {"agree": 32, "disagree": 0, "too_close_to_tell": 4}, "mean_difference": 0.0856, "mean_absolute_difference_as_percent_of_the_mean_size": 10.5, "mean_absolute_difference_in_changes_between_members_as_percent_of_their_mean_size": 13.1}}}, {"quantity": "the peak of the total cross section for ionisation by electrons, in Å²", "methods_and_checks": ["The binary-encounter-Bethe (BEB) model, on PySCF's Hartree–Fock orbitals with its threshold moved to DFT's ionisation energy, or on G₀W₀'s levels from ωB97X-D3(BJ). Both have core potentials beyond Ne. On 1 measured peak cross section of a transition metal's compound, BEB on Hartree–Fock's levels is off by 0.30 Å² (2.0%), but that is too few to judge."], "members": [{"member": "CrCp (X = Cp)", "BEB on Hartree–Fock's levels": 15.9, "BEB on G₀W₀'s levels": 18.0}, {"member": "CrH (X = H)", "BEB on Hartree–Fock's levels": 4.57, "BEB on G₀W₀'s levels": 5.61}, {"member": "CrMe (X = Me)", "BEB on Hartree–Fock's levels": 7.11, "BEB on G₀W₀'s levels": 8.82}, {"member": "CrF (X = F)", "BEB on Hartree–Fock's levels": 4.52, "BEB on G₀W₀'s levels": 5.86}, {"member": "CrCl (X = Cl)", "note": "Hartree–Fock's electronic state is only partly like DFT's, so the sum on its levels is rougher than usual.", "BEB on Hartree–Fock's levels": 7.1, "BEB on G₀W₀'s levels": 8.53}, {"member": "CrBr (X = Br)", "BEB on Hartree–Fock's levels": 8.56, "BEB on G₀W₀'s levels": 9.39}, {"member": "CrI (X = I)", "BEB on Hartree–Fock's levels": 10.3, "BEB on G₀W₀'s levels": 10.6}, {"member": "Cr(OH) (X = OH, hydroxo)", "BEB on Hartree–Fock's levels": 5.6, "BEB on G₀W₀'s levels": 7.07}, {"member": "Cr(acac) (X = acac, acetylacetonato)", "note": "Hartree–Fock settled in another electronic state than DFT's, so the sum on its levels is rougher than usual.", "BEB on Hartree–Fock's levels": 16.7, "BEB on G₀W₀'s levels": 21.4}], "agreement": {"BEB on G₀W₀'s levels against BEB on Hartree–Fock's levels": {"on_each_member's_sign": {"agree": 9, "disagree": 0}, "on_each_pair's_order": {"agree": 35, "disagree": 1}, "mean_difference": 1.66, "mean_absolute_difference_as_percent_of_the_mean_size": 18.6, "mean_absolute_difference_in_changes_between_members_as_percent_of_their_mean_size": 24.5}}}, {"quantity": "the mean static electronic polarisability, in Å³", "methods_and_checks": ["ωB97M-V without its VV10 term, in PySCF, with all electrons in x2c-TZVPPall and diffuse functions. The polarisability is the electronic part alone, from the dipole in small static fields. The check that follows covers only the members that are marked as within it. On 16 measured polarisabilities (of hydrides, halides, three metallocenes and OsO4), ωB97M-V is off by a mean of 0.31 Å³ (3.6%), which passes the limit of 6% that was set beforehand, as do its trends."], "members": [{"member": "CrCp (X = Cp)", "note": "It has no value, since the dipole didn't change linearly with the field."}, {"member": "CrH (X = H)", "ωB97M-V": 8.81}, {"member": "CrMe (X = Me)", "ωB97M-V": 10.9}, {"member": "CrF (X = F)", "ωB97M-V": 7.51}, {"member": "CrCl (X = Cl)", "ωB97M-V": 8.72}, {"member": "CrBr (X = Br)", "ωB97M-V": 9.72}, {"member": "CrI (X = I)", "ωB97M-V": 11.6}, {"member": "Cr(OH) (X = OH, hydroxo)", "ωB97M-V": 8.81}, {"member": "Cr(acac) (X = acac, acetylacetonato)", "note": "It has no value, since the dipole didn't change linearly with the field."}]}]}